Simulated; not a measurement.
{"formula": "CaSb2O4", "space_group": "C2/m", "property": "surface energy and band edges", "of": {"face": "(6 0 -1)", "termination": "half a plane of Sb, with O at 0.54 Å, O at 1.13 Å, O at 1.40 Å, half a plane of Sb at 1.52 Å, Ca at 2.81 Å, half a plane of Sb at 2.92 Å, O at 3.23 Å, O at 3.46 Å, O at 4.06 Å, O at 4.18 Å, O at 4.32 Å, half a plane of Sb at 4.44 Å and Ca at 4.60 Å beneath it as cut"}, "method": {"name": "r²SCAN+rVV10 on a slab, with HSE06 for the band edges that are marked so", "program": "dft", "known_error": "In our tests on ten faces, ionisation energies were on average 0.4 eV off in HSE06 and 0.8 in r²SCAN, and up to 1.1 and 1.7 too low (MgO), and seven faces' affinities 0.3 and 0.4 eV off on average, and up to 0.9 and 1.2; the surface energy is untested."}, "notes": ["Layers, chains or molecules can stay where the learned potential left them, with forces under the limit, so the outer atoms' moves are unsure.", "The cut isn't flat, but goes round some atoms.", "The cut breaks 2.5 Ca–O (2.30 Å) bonds per nm², for the two new faces together.", "The slab is bare and stoichiometric. A learned potential (PET-OMat) chose its cut and starting positions, from which r²SCAN+rVV10 relaxed it, with its middle held. A reconstruction may have been missed.", "The values leave out spin–orbit coupling.", "The remaining notes are on the crystal's structure and ground state.", "The gap in r²SCAN+rVV10 is typically 20 to 30% too narrow, by our tests."], "caution": "The crystal's structure or ground state is in some doubt; see the notes after the results.", "structure": {"cell": {"a": 18.975, "b": 4.083, "c": 5.958, "beta": 96.84}, "sites": [["Ca", "4i", 0.2413, 0, 0.2537], ["Sb", "4i", 0.0986, 0, 0.8411], ["Sb", "4i", 0.4127, 0, 0.708], ["O", "4i", 0.1007, 0, 0.1866], ["O", "4i", 0.2, 0, 0.8623], ["O", "4i", 0.3137, 0, 0.5929], ["O", "4i", 0.4046, 0, 0.0474]], "relaxed_in": "r²SCAN+rVV10", "starting_structure": "a guess, made by putting other elements into another crystal's structure, and relaxing or resizing it with learned potentials", "slab": {"atoms": 84, "thickness_A": 17.5, "surface_cell": {"a": 4.08, "b": 19.32, "gamma": 83.9}}}, "values": {"surface_energy_J_per_m2": 0.37, "ionisation_energy_eV": 5.39, "electron_affinity_eV": 2.35, "ionisation_energy_hse06_eV": 5.72, "electron_affinity_hse06_eV": 2.05, "gap_at_face_eV": 3.04, "tensile_surface_stress_averaged_over_directions_N_per_m": 0.2, "outer_atoms_move_out_from_slab_middle_A": {"Sb": 0.02}}, "ground_state": {"method": "r²SCAN+rVV10", "program": "dft", "energy_above_hull_meV_per_atom": 16, "magnetic_order": "none"}, "notes_on_the_results": {"notes": ["The remaining notes are on the crystal's structure and ground state.", "Learned potentials relaxed some other structures of this formula and put them higher, and DFT didn't calculate them, so one may still be lower."]}, "run_times": {"this_property": ["The learned potential PET-OMat, first guess at the structure, which DFT may not use (14 atoms): 13 s on 4 vCPUs (AMD EPYC).", "The learned potential PET-OMat, screening and relaxations of candidate slabs, 3 runs (at most 128 atoms): from 1.8 min (1 face) to 5.5 min (15 faces) on 16 vCPUs, summing to 12 min.", "r²SCAN+rVV10 relaxation in a fixed cell, 6 runs (cell with vacuum): from 16 s (28 atoms, 12 k-points, 5 steps) to 58 s (84 atoms, 4 k-points, 6 steps) on 16 vCPUs (AMD EPYC), summing to 3.2 min.", "r²SCAN+rVV10 single point, 8 runs: from 10 s (28 atoms, 20 k-points, cell with vacuum) to 52 s (84 atoms, 10 k-points, cell with vacuum) on 16 vCPUs (AMD EPYC), summing to 3.1 min.", "r²SCAN+rVV10 single point, 4 runs: from 13 s (14 atoms, 60 k-points) to 32 s (42 atoms, 3 k-points, cell with vacuum) on 4 vCPUs (AMD EPYC), summing to 74 s.", "r²SCAN+rVV10 single point with band energies, 3 runs (cell with vacuum): from 42 s (42 atoms, 20 k-points, bands at 33 k-points) to 1.8 min (84 atoms, 10 k-points, bands at 14 k-points) on 16 vCPUs (AMD EPYC), summing to 4.1 min.", "r²SCAN+rVV10 single point with band energies, 2 runs (14 atoms, bands at 1 k-point): 8 s (25 k-points) and 9 s (35 k-points) on 4 vCPUs (AMD EPYC).", "HSE06 single point with band energies (14 atoms, 25 k-points, bands at 9 k-points): 20 s on 16 vCPUs (AMD EPYC).", "HSE06 single point, 3 runs (cell with vacuum): from 27 s (28 atoms, 9 k-points) to 94 s (56 atoms, 3 k-points) on 16 vCPUs (AMD EPYC), summing to 2.9 min.", "Together these used 7.0 vCPU-hours.", "These runs were for 3 cuts of its faces together."]}}